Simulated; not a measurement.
{"material": "amorphous SiO₂/largely crystalline HfO₂ with an oxide layer of 50% Dy and 50% La, at 3.6×10¹⁴ cations/cm²", "family": "thinner and thicker dipole layers between amorphous silica and largely crystalline hafnia", "design": {"dopant": "La", "codopant": "Dy", "share": 50, "cations": 4}, "added_cations_1e14_per_cm2": {"Dy": 1.81, "La": 1.81}, "method": "Learned potentials made this structure. NEP89 quenched the two films, and PET-MAD relaxed them, and then, with every mass set to 25 u, melted the middle of the stack at 5000 K, held it at 3200 K for 4.5 ps, cooled it to 1400 K in 9 ps and then to 100 K, and relaxed it. r²SCAN in our DFT code at 500 eV (PAW, Γ point, dipole correction) then relaxed it for up to 12 steps, towards 0.12 eV/Å. Atoms tagged 0 stayed where the potentials put them, and those tagged 2 moved as one body. The undoped stacks' and crystalline oxides' values were calculated beforehand in our DFT code, with the same PAW files. A threshold shift is the vacuum step of a blank, which is the same stack with a layer of HfO₂, less this stack's. The learned potential is poor for open 4f shells, so it melted Y in place of Dy, and only the DFT relaxation tells the two apart. There Dy is trivalent, with its 4f electrons held in the core, so their levels are left out of the gap. The blank's layer has as many cations as this one. What HSE06 adds to the blank is taken from a blank with eight. No cell was tested for whether bonds still join the silica to the hafnia.", "check_against_measurements": "At this dose the method failed its check. With La, Al and Y, mean shifts from the blank were 0.165 V off, where predicting no shift gives 0.166, though the three came out in the measured order. From the stack with no layer, which wasn't the check's zero, they were 0.05 V off. The measured values were interpolated or scaled from other doses, and the other elements and quantities are unchecked at this one. Measured with Dy alone, in other stacks: about −0.25 V from a 1 nm cap, of which an unknown share reached the interface (Van Elshocht et al., Journal of Vacuum Science and Technology B 27, 209, 2009). Measured with La alone, in other stacks: −55 mV for each 10¹⁴/cm² (Suarez-Segovia et al., IEEE Electron Device Letters), and −0.35 V from a cap of unknown dose (Sato et al., VLSI Symposium 2008).", "limits": "There is no silicon channel, gate metal or fixed charge, and the layer was put at the interface by hand. The potentials have no explicit long-range electrostatics. PET-MAD's energies favour large dipoles more than r²SCAN's do, so it probably exaggerates differences between layers. The slab's free faces can set its gap. The melt's height is fixed by an assumed volume for each oxide, which the added thickness mostly repeats.", "note": "This is one small glass. Its step scatters from glass to glass by 0.6 to 1.2 V, depending on the layer, so only the mean of many is a prediction. A state's shares are as our DFT code divides it among the atoms, and another division would give other shares.", "caution": "Some of these results are doubtful; see the notes after them.", "zero_of_the_shifts": "The blank only adds HfO₂ to HfO₂, which should shift nothing, yet its vacuum step lies 0.21 ± 0.05 V from that of the stack with no layer, for an unknown cause. So the zero of these shifts is unsure by about that much, and those from the blank were mostly more negative than the measured ones.", "threshold_shift_of_all_cells_V": {"mean": -0.312, "standard_error": 0.072, "cells": 128, "mean_from_the_stack_with_no_layer": -0.099}, "r2SCAN": {"vacuum_step_hafnia_less_silica_eV": -1.083, "slab_gap_eV": 4.351, "highest_filled_state_shares": {"O": 0.93, "Si": 0.0, "Hf": 0.06, "La": 0.0, "Dy": 0.0}, "lowest_empty_state_shares": {"O": 0.39, "Si": 0.0, "Hf": 0.61, "La": 0.0, "Dy": 0.0}, "threshold_shift_V": -0.792, "largest_force_left_eV_per_angstrom": 0.073, "dopants": {"Dy": {"effective_coordination_number": 4.69, "oxygen_bond_angstrom": 2.246, "share_of_its_oxygens_on_Si": 0.8, "share_of_its_oxygens_on_Hf": 0.4}, "La": {"effective_coordination_number": 3.77, "oxygen_bond_angstrom": 2.358, "share_of_its_oxygens_on_Si": 0.7, "share_of_its_oxygens_on_Hf": 0.5}}, "Si_O_Si_bridges": 41, "oxygens_on_one_Si": 14, "O_O_bonds": 0}, "structure_from_the_learned_potentials": {"cell_angstrom": [10.5, 10.5, 28.0], "elements": "O Si Si Si O O O Si O O O Si Si O Si O Si Si Si O Si O O Si O O O Si Si O O O O O Si O O Si O O Si O O O O Si O O Si O O O O Si O Si O O O Si Si O O Si O O O O O O O O Hf O O Hf O O O O Hf O O Hf Hf O Hf O O O Hf O Hf O O O O O Hf O Hf O O O Hf O O Hf O O Hf Hf O O Hf O O O O Hf Hf O O O O Hf O Hf O O Hf O O O Hf O O O Hf O Hf O O Hf O La O O O O O Dy Dy La", "tags": "1110001111100100011011100101100111000101100000110010101100000111001000012121221112122112221111122121211122121111212222112211112222121122222211211111111111", "positions_angstrom": [[1.673, 4.646, 11.507], [3.278, 4.487, 11.314], [6.722, 6.97, 9.132], [1.159, 3.825, 6.008], [6.919, 7.622, 6.024], [6.469, 1.469, 6.245], [10.462, 3.929, 9.827], [7.79, 4.542, 10.891], [0.168, 5.591, 15.109], [9.561, 0.477, 13.175], [4.069, 0.577, 11.145], [8.874, 3.632, 6.334], [10.361, 4.846, 8.509], [7.013, 10.331, 13.656], [3.841, 4.795, 5.812], [1.033, 4.197, 7.595], [7.846, 0.888, 6.923], [8.232, 1.411, 9.945], [3.345, 10.033, 10.233], [4.77, 3.497, 5.413], [4.652, 7.463, 11.321], [9.83, 0.981, 10.01], [3.566, 9.187, 13.82], [8.081, 8.376, 6.908], [1.217, 0.791, 8.245], [1.628, 0.789, 13.501], [1.856, 8.238, 7.426], [4.532, 7.954, 14.227], [0.455, 0.007, 9.401], [8.982, 2.022, 6.627], [10.392, 9.069, 8.878], [3.926, 6.01, 11.387], [9.213, 4.794, 11.762], [3.958, 3.761, 12.603], [2.26, 1.358, 7.142], [3.602, 4.779, 7.411], [3.718, 9.927, 8.636], [0.151, 4.036, 11.445], [2.317, 4.683, 5.22], [7.92, 3.032, 10.149], [7.964, 0.881, 12.878], [7.567, 8.204, 8.467], [1.594, 2.268, 5.994], [10.159, 4.002, 5.382], [4.715, 6.122, 5.49], [6.066, 3.047, 6.296], [5.854, 7.644, 10.307], [7.613, 0.704, 11.262], [0.318, 7.854, 7.901], [0.245, 6.421, 8.675], [1.653, 10.143, 10.491], [8.157, 9.908, 6.367], [0.613, 7.481, 13.13], [4.162, 3.597, 8.354], [9.153, 10.129, 16.747], [0.24, 1.581, 13.615], [7.372, 3.883, 5.772], [3.384, 2.216, 7.955], [7.768, 0.681, 8.508], [3.17, 9.232, 7.259], [5.41, 7.195, 6.5], [3.822, 3.899, 9.901], [7.603, 5.721, 9.714], [10.204, 7.007, 14.375], [5.585, 6.609, 8.015], [2.811, 0.039, 6.366], [3.46, 8.529, 10.995], [9.612, 7.793, 6.781], [8.996, 4.578, 7.656], [4.389, 8.449, 6.568], [5.712, 3.369, 7.868], [3.859, 9.16, 17.981], [4.15, 0.046, 22.352], [8.602, 6.902, 14.151], [5.622, 0.047, 20.967], [2.67, 0.095, 18.665], [2.858, 8.803, 22.724], [8.142, 7.045, 20.772], [7.51, 7.644, 16.906], [6.833, 8.744, 19.152], [0.347, 1.987, 17.134], [8.146, 3.546, 20.773], [1.832, 7.184, 16.99], [4.15, 3.546, 22.354], [6.734, 5.299, 21.258], [5.597, 8.47, 15.322], [0.811, 5.361, 17.022], [5.617, 7.047, 20.964], [0.051, 1.796, 22.775], [0.051, 8.798, 22.777], [5.62, 2.026, 17.158], [7.443, 5.264, 19.054], [8.184, 3.408, 18.56], [6.483, 10.487, 17.207], [10.006, 6.648, 17.865], [2.897, 0.047, 20.766], [5.298, 8.795, 22.78], [1.617, 8.777, 19.137], [9.402, 3.546, 22.355], [9.412, 1.66, 18.506], [1.484, 5.301, 21.253], [4.751, 1.681, 15.458], [10.297, 8.284, 15.43], [0.146, 2.792, 12.48], [1.487, 1.798, 21.251], [0.366, 7.05, 20.962], [10.388, 2.158, 15.11], [6.737, 1.796, 21.26], [6.239, 4.603, 14.778], [1.819, 3.467, 16.995], [5.678, 8.503, 17.395], [8.248, 7.107, 18.671], [5.622, 3.547, 20.967], [4.823, 6.815, 18.044], [1.486, 8.799, 21.25], [0.371, 0.048, 20.961], [0.049, 5.298, 22.777], [5.296, 5.298, 22.78], [1.594, 1.885, 19.092], [3.092, 3.408, 18.605], [9.4, 7.047, 22.354], [8.148, 0.04, 20.774], [2.053, 5.306, 18.932], [6.913, 1.825, 19.113], [5.372, 7.576, 12.786], [8.108, 0.013, 18.49], [2.895, 3.549, 20.77], [9.405, 0.044, 22.353], [8.108, 5.299, 22.728], [8.111, 1.799, 22.729], [0.204, 8.768, 17.377], [2.855, 5.303, 22.723], [4.057, 1.481, 18.437], [9.824, 3.94, 17.397], [6.736, 8.797, 21.257], [2.89, 7.056, 20.768], [0.37, 3.549, 20.962], [2.858, 1.8, 22.723], [4.147, 7.049, 22.352], [5.299, 1.796, 22.78], [3.019, 7.213, 18.589], [9.381, 8.891, 18.908], [8.108, 8.796, 22.73], [5.202, 5.213, 13.369], [7.673, 2.373, 13.374], [4.706, 1.026, 13.447], [7.383, 3.006, 16.778], [1.281, 0.102, 17.168], [6.594, 4.797, 11.917], [4.761, 3.772, 17.765], [3.966, 6.47, 14.452], [1.68, 9.25, 12.765], [8.017, 8.901, 15.138], [8.362, 4.105, 14.781]]}, "structure_after_r2SCAN": {"cell_angstrom": [10.5, 10.5, 28.0], "elements": "O Si Si Si O O O Si O O O Si Si O Si O Si Si Si O Si O O Si O O O Si Si O O O O O Si O O Si O O Si O O O O Si O O Si O O O O Si O Si O O O Si Si O O Si O O O O O O O O Hf O O Hf O O O O Hf O O Hf Hf O Hf O O O Hf O Hf O O O O O Hf O Hf O O O Hf O O Hf O O Hf Hf O O Hf O O O O Hf Hf O O O O Hf O Hf O O Hf O O O Hf O O O Hf O Hf O O Hf O La O O O O O Dy Dy La", "tags": "1110001111100100011011100101100111000101100000110010101100000111001000012121221112122112221111122121211122121111212222112211112222121122222211211111111111", "positions_angstrom": [[1.658, 4.675, 11.457], [3.255, 4.497, 11.284], [6.726, 6.972, 9.128], [1.159, 3.825, 6.008], [6.919, 7.622, 6.024], [6.469, 1.469, 6.245], [10.442, 3.914, 9.798], [7.776, 4.544, 10.871], [0.223, 5.709, 14.793], [9.512, 0.494, 13.111], [4.038, 0.64, 11.057], [8.874, 3.632, 6.334], [10.361, 4.846, 8.509], [6.919, 10.489, 13.574], [3.841, 4.795, 5.812], [1.033, 4.197, 7.595], [7.846, 0.888, 6.923], [8.232, 1.435, 9.914], [3.31, 10.042, 10.22], [4.77, 3.497, 5.413], [4.618, 7.464, 11.261], [9.825, 0.997, 9.991], [3.4, 9.125, 13.747], [8.081, 8.376, 6.908], [1.217, 0.791, 8.245], [1.601, 0.813, 13.444], [1.856, 8.238, 7.426], [4.434, 7.952, 14.148], [0.444, 0.011, 9.396], [8.982, 2.022, 6.627], [10.392, 9.069, 8.878], [3.903, 6.014, 11.309], [9.208, 4.799, 11.74], [3.921, 3.77, 12.574], [2.26, 1.358, 7.142], [3.602, 4.779, 7.411], [3.718, 9.927, 8.636], [0.149, 4.059, 11.394], [2.317, 4.683, 5.22], [7.913, 3.053, 10.112], [7.922, 0.979, 12.794], [7.567, 8.204, 8.467], [1.594, 2.268, 5.994], [10.159, 4.002, 5.382], [4.715, 6.122, 5.49], [6.066, 3.047, 6.296], [5.86, 7.647, 10.299], [7.585, 0.721, 11.201], [0.318, 7.854, 7.901], [0.245, 6.421, 8.675], [1.626, 10.145, 10.5], [8.157, 9.908, 6.367], [0.514, 7.347, 12.634], [4.162, 3.597, 8.354], [9.186, 10.161, 16.374], [0.211, 1.605, 13.496], [7.372, 3.883, 5.772], [3.384, 2.216, 7.955], [7.768, 0.681, 8.508], [3.17, 9.232, 7.259], [5.41, 7.195, 6.5], [3.82, 3.884, 9.895], [7.605, 5.725, 9.7], [10.23, 7.076, 14.004], [5.585, 6.609, 8.015], [2.811, 0.039, 6.366], [3.456, 8.549, 10.952], [9.612, 7.793, 6.781], [8.996, 4.578, 7.656], [4.389, 8.449, 6.568], [5.712, 3.369, 7.868], [3.879, 9.353, 17.599], [4.231, 0.236, 22.022], [8.615, 7.012, 13.95], [5.703, 0.237, 20.637], [2.724, 0.28, 18.331], [2.938, 8.993, 22.394], [8.223, 7.235, 20.442], [7.526, 7.792, 16.612], [6.941, 8.935, 18.839], [0.473, 2.22, 16.892], [8.226, 3.736, 20.443], [1.918, 7.37, 16.635], [4.231, 3.736, 22.024], [6.815, 5.489, 20.928], [5.551, 8.586, 15.113], [0.926, 5.55, 16.683], [5.698, 7.237, 20.634], [0.132, 1.986, 22.445], [0.131, 8.987, 22.447], [5.717, 2.225, 16.886], [7.564, 5.452, 18.722], [8.287, 3.59, 18.262], [6.541, 10.676, 16.916], [10.062, 6.877, 17.405], [2.978, 0.237, 20.436], [5.379, 8.985, 22.45], [1.673, 8.97, 18.8], [9.483, 3.736, 22.025], [9.488, 1.798, 18.164], [1.564, 5.491, 20.922], [4.775, 1.999, 15.209], [10.536, 8.483, 14.871], [0.165, 2.755, 12.326], [1.568, 1.988, 20.921], [0.447, 7.24, 20.632], [10.389, 2.306, 14.929], [6.818, 1.986, 20.93], [6.299, 4.854, 14.735], [1.956, 3.682, 16.653], [5.728, 8.696, 17.149], [8.352, 7.294, 18.338], [5.703, 3.737, 20.637], [4.89, 7.028, 17.846], [1.567, 8.989, 20.92], [0.452, 0.238, 20.631], [0.129, 5.488, 22.447], [5.376, 5.488, 22.45], [1.664, 2.089, 18.76], [3.196, 3.611, 18.286], [9.481, 7.237, 22.024], [8.229, 0.23, 20.444], [2.114, 5.508, 18.603], [7.003, 2.004, 18.802], [5.303, 7.56, 12.74], [8.196, 0.174, 18.157], [2.976, 3.739, 20.44], [9.486, 0.234, 22.023], [8.189, 5.489, 22.398], [8.192, 1.989, 22.399], [0.282, 8.94, 16.978], [2.936, 5.493, 22.393], [4.109, 1.672, 18.101], [9.964, 4.141, 17.185], [6.816, 8.987, 20.927], [2.971, 7.246, 20.438], [0.45, 3.739, 20.632], [2.939, 1.99, 22.393], [4.228, 7.238, 22.022], [5.379, 1.986, 22.45], [3.062, 7.415, 18.276], [9.499, 9.074, 18.564], [8.189, 8.986, 22.4], [5.164, 5.238, 13.341], [7.78, 2.504, 13.208], [4.46, 0.991, 13.366], [7.492, 3.176, 16.501], [1.334, 0.292, 16.836], [6.58, 4.81, 11.896], [4.899, 3.975, 17.541], [3.896, 6.47, 14.425], [1.482, 9.217, 12.782], [8.025, 8.994, 14.837], [8.413, 4.284, 14.532]]}, "notes_on_the_results": {"known_limit": "Where our DFT code holds a lanthanide's 4f shell in the core, it uses pslibrary's PAW files with an added f projector. That projector was set by agreement with VASP, so a repeat in VASP isn't wholly independent. "}, "run_times": ["melt and quench of 2 cells with the learned potential PET-MAD, 64 runs (154 atoms): 1,974 to 5,751 s each on 4 vCPUs (AMD EPYC, Intel Xeon).", "r²SCAN relaxation in our DFT code, 128 runs (154 atoms): 101 to 719 s each on 16 vCPUs (AMD EPYC, Intel Xeon).", "HSE06 single point in our DFT code, 4 runs (154 atoms): 476 to 935 s each on 16 vCPUs (AMD EPYC, Intel Xeon)."]}